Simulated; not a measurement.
{"formula": "BaGdAgSeS2", "space_group": "Cmcm", "property": "refractive index and optical absorption", "method": {"name": "r²SCAN+rVV10 by independent particles, moved to HSE06's gap, without excitons, local fields, phonons or spin–orbit coupling", "program": "dft", "known_error": "We have no test on magnets, and in our tests on 54 other crystals with direct gaps over 1.2 eV, it missed the refractive index measured below the gap by 3% on average."}, "notes": ["In a magnet one shift for all transitions is crude, and those within an ion's own shell, which colour many such crystals, are missing. r²SCAN+rVV10 misplaces the f levels of Gd, so the transitions from or to them are unreliable.", "The onsets share the error of HSE06's gap. In our tests on 80 compounds of Cu or Ag, HSE06 missed the measured gap by 0.35 eV on average, and was usually too narrow.", "The remaining notes are on the crystal's structure and ground state.", "The gap in r²SCAN+rVV10 is typically 20 to 30% too narrow, by our tests.", "r²SCAN+rVV10 can choose the wrong magnetic order, or give one to a crystal that really has none."], "structure": {"cell": {"a": 4.16, "b": 13.892, "c": 10.605}, "sites": [["Ag", "4c", 0, 0.4692, 0.25], ["Ba", "4c", 0, 0.7577, 0.25], ["Gd", "4a", 0, 0, 0], ["Se", "4c", 0, 0.0845, 0.25], ["S", "8f", 0, 0.3682, 0.0548]], "relaxed_in": "r²SCAN+rVV10", "starting_structure": "a calculated one from the Open Quantum Materials Database"}, "values": {"refractive_index_at_long_wavelengths": 2.48, "electronic_permittivity": 6.14, "refractive_index_at_589_nm": 2.64, "refractive_index_at_589_nm_by_polarisation": {"along a": 2.68, "along b": 2.6, "along c": 2.66}, "birefringence_at_long_wavelengths": 0.059, "birefringence_at_589_nm": 0.078, "abbe_number": null, "onset_of_direct_absorption_at_1_per_μm_eV": 2.99, "onset_above_band_gap_eV": 0.64, "onset_of_direct_absorption_at_10_per_μm_eV": 3.53, "direct_absorption_at_589_nm_per_μm": 0, "efficiency_of_an_ideal_solar_cell_0.5_μm_thick_by_direct_absorption_percent": 6.4}, "ground_state": {"method": "r²SCAN+rVV10", "program": "dft", "energy_above_hull_meV_per_atom": 27, "magnetic_order": "antiferromagnetic"}, "notes_on_the_results": {"notes": ["Every transition is moved up by 0.50 eV, which makes the least direct gap 2.52 eV, as in HSE06. The band gap in HSE06 is 2.35 eV, and without phonons nothing is absorbed between the two.", "The transition across r²SCAN+rVV10's least direct gap is weak: its Kane energy 2|p|²/m is 0.08 eV, as a mean over polarisations (0.00 along a, 0.00 along b and 0.25 along c). That is summed over the 2 transitions within about 0.03 eV of the lowest. The first transition at that point whose mean Kane energy is 1 eV or more lies 1.40 eV higher.", "Direct absorption that is under 1 per μm, but can still matter in a thick piece, begins at the least direct gap of 2.52 eV.", "Some polarisation reaches 1 per μm at 2.66 eV, and at 3.14 eV all of them do, a spread of 0.48 eV. By axis, it is first reached at 2.66 eV along a, 3.01 eV along b and 3.14 eV along c. In between, the strongest absorption falls back to 1.9 per μm, at 2.92 eV.", "Up to 10 eV, the mean ε₂, smoothed by 0.1 eV, has a peak of 9.0 at 5.0 eV.", "The mean index rises by 0.1617 from 656 to 486 nm, for an Abbe number of 10.2, which doesn't count, since the crystal absorbs at or near those wavelengths.", "Sunlight (AM1.5G) offers 8.3 mA/cm² above the band gap of 2.35 eV, of which a film 500 nm thick on a mirror, with no reflection at its front, absorbs 3.5 by direct transitions. With only the radiative loss of a perfect absorber with that gap, a film's efficiency would be 6.4%."]}, "run_times": {"this_property": ["HSE06 single point with band energies (24 atoms, 12 k-points, bands at 5 k-points, spin-polarised): 76 s on 32 vCPUs (Intel Xeon).", "PBEsol+U single point (24 atoms, 4 k-points, spin-polarised): 20 s on 4 vCPUs (Intel Xeon).", "HSE06 single point (24 atoms, 12 k-points, spin-polarised): 51 s on 32 vCPUs (Intel Xeon).", "r²SCAN+rVV10 single point with independent-particle optics (24 atoms, 72 k-points, 329 bands, k·p interpolation between the k-points, spin-polarised): 5.8 min on 16 vCPUs (Intel Xeon).", "r²SCAN+rVV10 single point with independent-particle optics (24 atoms, 72 k-points, 1 k-point for the optics, 110 empty bands, spin-polarised): 2.9 min on 16 vCPUs (Intel Xeon).", "Together these used 3.5 vCPU-hours."]}}